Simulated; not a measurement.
{"formula": "Ta5Ga3B", "space_group": "P6_3/mcm", "property": "plasma frequency and Fermi velocity", "method": {"name": "r²SCAN", "program": "The DFT code and BoltzTraP2 26.3.1", "known_error": "In our tests on 28 metals, its plasma frequencies missed the measured ones by 13% in the median and were mostly too high, most of all in the magnets Fe and FeSn, at 1.7 and 2.6 times the measured."}, "notes": ["BoltzTraP2 interpolated the bands from 171 irreducible k-points. The sums over the Fermi surface are at 300 K, without spin–orbit coupling. The plasma frequency is Drude's, unscreened. All electrons are taken to have one mean free path λ, which isn't calculated. Correlations that make electrons heavier are left out."], "structure": {"cell": {"a": 7.733, "c": 5.308}, "sites": [["Ta", "4d", "1/3", "2/3", 0], ["Ta", "6g", 0.2431, 0, 0.25], ["Ga", "6g", 0.5982, 0, 0.25], ["B", "2b", 0, 0, 0]], "relaxed_in": "r²SCAN", "starting_structure": "a calculated one from the Materials Project"}, "values": {"plasma_frequency_eV": 2.68, "rms_fermi_velocity_1e5_m_per_s": 4.15, "resistivity_times_mean_free_path_1e-16_ohm_m2": 29.4, "lowest_plasma_frequency_eV": 2.44, "highest_plasma_frequency_eV": 3.11, "resistivity_times_mean_free_path_along_best_axis_1e-16_ohm_m2": 22.5, "resistivity_times_mean_free_path_along_worst_axis_1e-16_ohm_m2": 34.8}, "ground_state": {"method": "r²SCAN", "program": "dft", "energy_above_hull_meV_per_atom": 0, "magnetic_order": "none"}, "notes_on_the_results": {"notes": ["The plasma frequency is 2.44 eV in the ab plane and 3.11 along c, with a root mean square of 2.68. On their own k-mesh, these sums have 0.24 states per eV and atom at the Fermi level.", "The resistivity times λ is 34.8 × 10⁻¹⁶ Ω m² in the ab plane and 22.5 along c, with a harmonic mean of 29.4."]}, "run_times": {"this_property": ["r²SCAN single point with band energies, 5 runs (18 atoms, 200 k-points): from 7 s (bands at 84 k-points) to 47 s (bands at 171 k-points) on 16 vCPUs, summing to 2.2 min.", "BoltzTraP2, band interpolation and Boltzmann transport, 3 runs (18 atoms, 8 bands): from 2 s (35 irreducible k-points) to 2 s (171 irreducible k-points) on 4 vCPUs (AMD EPYC), summing to 6 s.", "Together these used 35 vCPU-minutes."]}}